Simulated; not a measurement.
{"formula": "Mg5In2Ga5", "space_group": "C2/m", "property": "optical response and colour of a metal", "method": {"name": "r²SCAN", "program": "dft", "known_error": "In our tests on 21 metals, its reflectance near 633 nm missed the measured one by 4 percentage points in the median, but by 19 to 28 in copper, TiN and AuAl₂, and in an earlier test by 38 in VN."}, "notes": ["The spectrum is that of independent particles, without local fields or spin–orbit coupling. The free electrons' damping isn't calculated, but taken as 0.1 eV. The transitions between bands are smeared by 0.1 eV, and their lifetimes, which would smooth peaks and dips, are left out.", "A reflectance is a flat surface's at normal incidence, and the colour is that of its mirror reflection in daylight. They and ε are means over polarisations. The film is free-standing and has that mean ε, and the sunlight is AM1.5G. The sphere is far smaller than the wavelength, and a value for a range is a mean over photon energy.", "The lowest plasmon is taken as the first energy at which ε₁ rises through zero with an ε₂ under 2, or under 5 if that zero is sharp. The strongest peak of energy loss can lie far higher. Over 8 eV ε₁ often grazes zero, so the plasmon can be many eV wide, and another zero could have counted. Its energy hasn't been tested against measurement."], "caution": "The crystal's structure or ground state is in some doubt; see the notes after the results.", "values": {"unscreened_plasma_energy_of_free_electrons_eV": 6.94, "least_unscreened_plasma_energy_over_polarisations_eV": 6.1, "polarisation_of_plasmon_and_onset": "in the direction in which the crystal conducts best", "lowest_plasmon_eV": 12.59, "interband_onset_eV": null, "reflectance_percent": {"450 nm": 84, "550 nm": 83, "633 nm": 83, "650 nm": 82}, "permittivity_at_633_nm": {"ε1": -35, "ε2": 30}, "interband_ε2": {"0.5 eV": 158, "0.75 eV": 101, "1 eV": 71, "1.25 eV": 48, "1.5 eV": 41, "2 eV": 28, "3 eV": 8.2, "5 eV": 1.6}, "plasmonic_quality_−ε1/ε2_at_633_nm": 1.1, "colour_CIELAB": {"L*": 93, "a*": 0, "b*": -1, "C*": 1}, "sunlight_absorbed_by_an_opaque_piece_percent": 16, "daylight_through_a_10_nm_film_percent": 11, "width_of_hyperbolic_range_eV": 0.0, "absorption_of_a_small_sphere_in_water_um2_per_um3": {"400 to 700 nm": 5.4, "700 to 1350 nm": 1.7}, "mean_interband_ε2_from_800_to_2500_nm": 76}, "structure": {"cell": {"a": 13.93, "b": 4.111, "c": 10.017, "beta": 122.78}, "sites": [["Mg", "2a", 0, 0, 0], ["Mg", "4i", 0.0932, 0, 0.7657], ["Mg", "4i", 0.1644, 0, 0.5214], ["In", "4i", 0.4165, 0, 0.7383], ["Ga", "2d", 0, 0.5, 0.5], ["Ga", "4i", 0.2508, 0, 0.2208], ["Ga", "4i", 0.3396, 0, 0.9849]], "relaxed_in": "r²SCAN", "starting_structure": "a calculated one from the Alexandria database"}, "ground_state": {"method": "r²SCAN", "program": "dft", "energy_above_hull_meV_per_atom": 94, "magnetic_order": "none"}, "notes_on_the_results": {"notes": ["The free electrons' plasma energy is 6.94 eV (7.4 at 26° from c, 7.2 along b and 6.1 at 59° from a). The plasmon is given for light polarised in the direction in which the crystal conducts best. With the transitions between bands, the lowest plasmon lies at 12.59 eV, where that polarisation's ε₁ rises through zero and ε₂, with the free electrons' part, is 0.09.", "For light polarised in the direction in which the crystal conducts best, the ε₂ of the transitions between bands is already over 1 at 0.3 eV, the lowest energy that is looked at, so no onset is given. A clear window, in which it stays under 1 just above the plasmon, is looked for only where the plasmon lies under 5 eV.", "At 633 nm, depending on the polarisation, the reflectance runs from 77 to 87%, a contrast of 10 points.", "The absorption of a small sphere of it in water has no strong, clear peak between 0.5 and 5 eV, but rises to 70 μm² per μm³ by 5 eV. The sphere's plasmon needs ε₁ near −3.5 and a small ε₂.", "The remaining notes are on the crystal's structure and ground state.", "Started from a learned potential's guess instead, DFT relaxes the crystal into another form, with space group C2/m and 20.40 Å³ per atom, which is 11 meV per atom lower, and which the energy above the hull doesn't count."]}, "run_times": {"this_property": ["r²SCAN single point with independent-particle optics (12 atoms, 240 k-points, 143 bands, k·p interpolation between the k-points): 64 s on 16 vCPUs (AMD EPYC)."]}}